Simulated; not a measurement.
{"formula": "Mg15In4Sn", "space_group": "P4/mmm", "property": "orbital make-up of the electronic states", "method": {"name": "r²SCAN, with Löwdin's projections of the states", "program": "our DFT code", "known_error": "In our tests on 61 crystals, our DFT code and VASP agreed within 0.05 eV on a centre and 1 point on a share nine times in ten, but another choice of orbitals often changes a share by 10 to 60% of itself, and typically moves a centre by 0.1 eV, or by 0.3 for an early metal's d and 0.7 for a metal's p."}, "notes": ["Our DFT code projects the states on free atoms' orbitals, made orthogonal by Löwdin's method, and our own script averages over energy, so counts and shares are approximate.", "A shell's centre is the mean energy of the middle 80% of its filled states, over all its element's atoms, and its marks are the means around their 10% and 90% points. Its count includes its share of the bonds, so a formally empty shell has one too.", "Energies are from the Fermi level, and states are counted down to −17 eV. A shell may have gaps between its marks, so its centre is a mean and needn't be a level. Weight in a distant band can pull a mark far out, and the centre too.", "Densities of states are of both spins, and are converged to about 5%, except beside narrow peaks and in dips. Those at the Fermi level are averaged over about 0.1 eV, so beside a steep edge they take in its tail.", "These states are calculated without spin–orbit coupling, which would split In 5p and Sn 5p."], "caution": "Some of these results are doubtful; see the notes after them.", "values": {"filled_shells": {"In 5s": {"electrons_per_atom": 1.7, "centre_eV": -5.6, "lower_mark_eV": -7.7, "upper_mark_eV": -2.0}, "In 5p": {"electrons_per_atom": 3.6, "centre_eV": -2.48, "lower_mark_eV": -5.2, "upper_mark_eV": -0.5}, "Sn 5s": {"electrons_per_atom": 1.8, "centre_eV": -7.48, "lower_mark_eV": -9.0, "upper_mark_eV": -3.2}, "Sn 5p": {"electrons_per_atom": 4.2, "centre_eV": -2.75, "lower_mark_eV": -5.1, "upper_mark_eV": -0.7}}, "states_at_the_fermi_level_per_eV_per_atom": 0.38, "mean_states_per_eV_per_atom_in_ranges_from_the_fermi_level": {"−1.5 to 0 eV": 0.37, "−0.3 to 0 eV": 0.37, "0 to 0.3 eV": 0.38, "0 to 1.5 eV": 0.35}, "shares_at_the_fermi_level_percent": {"In 5p": 35, "Sn 5p": 6, "In 5s": 3, "Sn 5s": 1, "the rest": 55}, "states_at_the_fermi_level_per_eV_per_atom_of_its_element": {"In 5s": 0.065, "In 5p": 0.68, "Sn 5s": 0.04, "Sn 5p": 0.42}}, "structure": {"cell": {"a": 4.454, "c": 22.373}, "sites": [["Mg", "1a", 0, 0, 0], ["Mg", "2e", 0, 0.5, 0.5], ["Mg", "2g", 0, 0, 0.1997], ["Mg", "2g", 0, 0, 0.3998], ["Mg", "4i", 0, 0.5, 0.1004], ["Mg", "4i", 0, 0.5, 0.2996], ["In", "2h", 0.5, 0.5, 0.2003], ["In", "2h", 0.5, 0.5, 0.4], ["Sn", "1c", 0.5, 0.5, 0]], "relaxed_in": "r²SCAN", "starting_structure": "a calculated one from the Alexandria database"}, "ground_state": {"method": "r²SCAN", "program": "our DFT code", "energy_above_hull_meV_per_atom": 12, "magnetic_order": "none"}, "notes_on_the_results": {"notes": ["Within 1.5 eV of the Fermi level the density of states, per eV and atom and averaged over about 0.1 eV, is highest (0.44) at +0.80 eV. Within 1.5 eV of the Fermi level it is lowest (0.26) at +1.25 eV.", "The rest of the states lies in shells that aren't named, such as most elements' outer s, or in no orbital, as between the atoms. At the Fermi level it is so large that the named shells are a poor description. Most metals' empty p shells aren't projected on, so their neighbours' counts and shares take in part of that weight."]}, "run_times": {"this_property": ["Our DFT code, r²SCAN single point with density of states (20 atoms, 192 k-points, 675-point k-mesh for the density of states): 28 s on 16 vCPUs (AMD EPYC)."]}}